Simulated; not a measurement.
{"formula": "YAl2Ge2", "space_group": "P-3m1", "property": "pair of antisites", "of": {"defect": "Al and Ge on each other's sites", "charge": 0}, "method": {"name": "r²SCAN supercell, relaxed in a fixed cell", "program": "dft", "known_error": "It wasn't checked against measurement; in our tests larger cells changed it by up to 0.52 eV, and may change it by more where the two atoms aren't neighbours or leave their sites."}, "notes": ["Two nearby atoms of unlike elements, from among Al, Ge and Y, were exchanged in a supercell of 50 atoms that repeats every 9.9 Å, and all atoms were relaxed in the fixed cell."], "structure": {"cell": {"a": 4.238, "c": 6.656}, "sites": [["Y", "1a", 0, 0, 0], ["Al", "2d", "1/3", "2/3", 0.3566], ["Ge", "2d", "1/3", "2/3", 0.7398]], "relaxed_in": "r²SCAN", "starting_structure": "a measured one from the Crystallography Open Database"}, "values": {"energy_to_exchange_two_nearby_atoms_eV": 1.49}, "ground_state": {"method": "r²SCAN", "program": "dft", "energy_above_hull_meV_per_atom": 0, "magnetic_order": "none"}, "notes_on_the_results": {"notes": ["The cheapest pair that stays exchanged is Al–Ge (2.55 Å), whose exchange takes 1.49 eV.", "The mean distance to the atoms that were nearest to each site goes from 2.53 to 2.59 Å with Ge on Al's site (1 Al and 3 Ge) and from 2.53 to 2.56 Å with Al on Ge's site (1 Ge and 3 Al).", "A learned potential (PET-OMat) gave DFT its first guesses, and found no other low minimum by pushing the atoms around this pair, leaving aside any in which it goes back. Also relaxed: Al–Ge (2.53 Å), 0.15 eV higher; Ge–Y (5.19 Å), 5.48 eV higher; Ge–Y (5.50 Å), 5.57 eV higher. Part of that comparison is only on the relaxation's coarser k-points. Ge–Y (3.00 Å) doesn't count, since on relaxing one of the two atoms goes back to its own site. A further pair was relaxed only with that potential, which puts Al–Y (3.41 Å) higher, though it can misrank them."]}, "run_times": {"this_property": ["The learned potential PET-OMat, relaxations of a supercell with an antisite pair, 2 runs (50 atoms): 23 s (4 defect positions) and 51 s (2 defect positions) on 16 vCPUs.", "r²SCAN relaxation in a fixed cell, 8 runs (50 atoms, 18 k-points): from 33 s (4 steps) to 91 s (17 steps) on 16 vCPUs (AMD EPYC), summing to 6.6 min.", "r²SCAN single point, 2 runs (5 atoms): 8 s (180 k-points) and 30 s (1,500 k-points) on 4 vCPUs (AMD EPYC).", "r²SCAN single point, 3 runs (50 atoms, 150 k-points): 2.1 to 2.4 min each on 16 vCPUs (AMD EPYC), summing to 6.8 min.", "Together these used 3.9 vCPU-hours.", "Its runs, timed or not, include those on the perfect crystal."]}}